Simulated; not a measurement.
{"formula": "NiMoF6", "space_group": "R-3", "property": "band gap", "method": {"name": "HSE06, without phonons or spin–orbit coupling", "program": "dft", "known_error": "In our tests on 44 magnetic insulators of 3d metals, HSE06 missed the measured gap, mostly an edge of absorption, by 0.7 eV on average, and was usually too wide."}, "notes": ["Those differ slightly, which adds to the error of any difference between the runs, and can by itself fail a check.", "The least direct gap is taken within one spin.", "An atomic sphere holds only a third to three quarters of a 4d or 5d ion's spin.", "Coordinates of k are in the reciprocal axes of the conventional cell.", "The remaining notes are on the crystal's structure and ground state.", "The gap in r²SCAN+U may be too narrow, but a U on Mo or W can also open a gap in a crystal that is really a metal.", "r²SCAN+U can choose the wrong magnetic order, or give one to a crystal that really has none."], "values": {"band_gap_eV": 2.29, "gap_type": "indirect", "valence_top_at": "zone-boundary point k = (0, 0, 1.5)", "conduction_bottom_at": "zone-boundary point k = (0.5, 0, 0.5)", "least_direct_gap_eV": 2.33, "least_direct_gap_at": "zone-boundary point k = (0.5, 0, 0.5)", "sizes_of_the_largest_moments_within_atomic_spheres_μB": {"Ni": 1.76, "Mo": 1.11}}, "structure": {"cell": {"a": 5.046, "c": 14.029}, "sites": [["Ni", "3a", 0, 0, 0], ["Mo", "3b", 0, 0, 0.5], ["F", "18f", 0.0055, 0.3709, 0.2503]], "relaxed_in": "r²SCAN+U (U = 2.4 eV on Ni and 2.7 eV on Mo)", "starting_structure": "a guess, made by putting other elements into another crystal's structure, and relaxing or resizing it with learned potentials"}, "ground_state": {"method": "r²SCAN+U", "program": "dft", "energy_above_hull_meV_per_atom": 0, "band_gap_eV": 1.95, "magnetic_order": "ferrimagnetic"}, "notes_on_the_results": {"notes": ["Both edges belong to the spin of the negative moments."]}, "run_times": {"this_property": ["HSE06 single point with band energies (8 atoms, 4×4×4 k-mesh, bands at 2 k-points, spin-polarised): 25 s on 16 vCPUs (AMD EPYC).", "PBEsol+U single point, 2 runs (8 atoms, 25 k-points, spin-polarised): 5 to 6 s each on 4 vCPUs (AMD EPYC).", "PBEsol+U search for the lowest filling of the orbitals (8 atoms, 25 k-points, spin-polarised, light settings): 13 s on 4 vCPUs (AMD EPYC).", "HSE06 single point with band energies (8 atoms, 4×4×4 k-mesh, bands at 2 k-points, spin-polarised): 31 s on 16 vCPUs (AMD EPYC).", "Together these used 17 vCPU-minutes."]}}